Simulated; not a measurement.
{"formula": "Sr3Ga2P4", "space_group": "C2/c", "property": "point defect", "of": {"defect": "Fe on Ga's site"}, "method": {"name": "HSE06 supercell at one k-point, with the atoms held where r²SCAN left them after a search in PBEsol, and corrected for its size", "program": "VASP 6.6.1, with our DFT code for the band gap and the permittivities, and pydefect 0.10.1 for the correction", "known_error": "Twelve levels of V to Ni in five semiconductors, none an oxide or halide, lay 0.2 eV too near the valence band on average and up to 0.75."}, "notes": ["Charges from +3 to −3 were calculated, in a supercell of 54 atoms whose images lie 10.2 Å apart. There, at one mean-value k-point, away from Γ, VASP relaxed 35 defect structures with PBEsol, and then, with r²SCAN, the best at each charge that the defect held. A relaxation stops, often at its first step in the second functional, once it is predicted to gain under 4 meV more in the first or 8 meV in the second, and that gain is counted. One that runs out of steps may have up to 50 meV left. The size correction (after Kumagai and Oba) uses a static permittivity of 14.8 to 18.5 by axis.", "VASP then ran HSE06 on five of the defect's structures and on the perfect cell, with the atoms held. Those are the states that were stable in r²SCAN or might become so, with any other spin that lay lowest in PBEsol but that neither of the two could hold, and the hybrid hasn't tested any other charge. The valence-band top is the perfect cell's highest level, moved by r²SCAN's step from its k-point to the true top, and the gap of 1.8 eV is HSE06's by our DFT code.", "Where Fe has a partly filled d or f shell, its levels are less sure, since its structures and spins come from semilocal functionals, and a hybrid too can misplace such a shell.", "Only the nearest neighbours are listed, so longer bonds may be left out.", "The remaining notes are on the crystal's structure and ground state.", "The gap in r²SCAN is typically 20 to 30% too narrow, by our tests."], "caution": "The crystal's structure or ground state is in some doubt; see the notes after the results.", "values": {"host_band_gap_eV": 1.77, "stable_charges": [0, -1], "transition_levels": [{"charges": "0/-1", "above_valence_band_eV": 0.66, "below_conduction_band_eV": 1.11}]}, "structure": {"cell": {"a": 13.201, "b": 10.219, "c": 6.661, "beta": 90.41}, "sites": [["Sr", "4e", 0, 0.1003, 0.25], ["Sr", "8f", 0.1235, 0.3712, 0.5393], ["Ga", "8f", 0.2037, 0.1205, 0.9174], ["P", "8f", 0.1194, 0.3231, 0.0224], ["P", "8f", 0.1581, 0.0817, 0.5757]], "relaxed_in": "r²SCAN", "starting_structure": "a calculated one from the Materials Project"}, "ground_state": {"method": "r²SCAN", "program": "our DFT code", "energy_above_hull_meV_per_atom": 0, "magnetic_order": "none"}, "notes_on_the_results": {"notes": ["As the Fermi level rises through the gap, the defect's charge goes from 0 to −1. (0/−1) lies 0.66 eV above the valence-band top and 1.11 eV below the conduction-band bottom. No positive state was found to be stable in the gap (though the crossing (+1/0) lies only 0.15 eV inside the valence band).", "Counting from the valence-band top, the study from r²SCAN's energies, in the same gap, has (+1/0) at 0.08 eV; (0/−1) at 0.93 eV; (−1/−2) at 1.64 eV.", "At a charge of −1, with four unpaired electrons and 96% of the atoms' spin on one Fe, it has 4 P at 2.37 to 2.46 Å, where Ga had 4 P at 2.38 to 2.45 Å. At a charge of 0, with five unpaired electrons and 88% of the atoms' spin on one Fe, it has 4 P at 2.35 to 2.42 Å, where Ga had 4 P at 2.38 to 2.45 Å.", "The remaining notes are on the crystal's structure and ground state.", "Learned potentials relaxed some other structures of this formula and put them higher, and DFT didn't calculate them, so one may still be lower."]}, "run_times": {"this_property": ["Our DFT code, r²SCAN single point (18 atoms, 24 k-points): 11 s on 4 vCPUs (AMD EPYC).", "Our DFT code, HSE06 single point with band energies (18 atoms, 36 k-points, bands at 4 k-points): 2.8 min on 32 vCPUs (AMD EPYC).", "Our DFT code, r²SCAN single point with band energies (18 atoms, 50 k-points, bands at 4 k-points): 15 s on 4 vCPUs (AMD EPYC).", "Our DFT code, r²SCAN DFPT Γ-point phonons, permittivity and Born charges with their ground state (18 atoms, 32 k-points, further k-points of its own for the field's response): 2.4 min on 16 vCPUs (AMD EPYC).", "pydefect, finite-size charge corrections, 42 runs: 2 to 4 s each on 4 vCPUs (AMD EPYC), summing to 1.8 min.", "Its runs, timed or not, include those on the perfect crystal, and the semilocal search for the defect's structures."]}}